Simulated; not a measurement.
{"material": "amorphous SiO₂/largely crystalline HfO₂ with an oxide layer of 50% Ba and 50% Mg", "family": "dipole layers between amorphous silica and largely crystalline hafnia", "design": {"dopant": "Ba", "codopant": "Mg", "share": 50}, "added_cations_1e14_per_cm2": {"Ba": 3.63, "Mg": 3.63}, "method": "Learned potentials made this structure. NEP89 quenched the two films, and PET-MAD relaxed them, and then, with every mass set to 25 u, melted the middle of the stack at 5000 K, held it at 3200 K for 4.5 ps, cooled it to 1400 K in 9 ps and then to 100 K, and relaxed it. r²SCAN at 500 eV (PAW, Γ point, dipole correction) then relaxed it for up to 12 steps, towards 0.12 eV/Å. Atoms tagged 0 stayed where the potentials put them, and those tagged 2 moved as one body. The undoped stacks' and crystalline oxides' values were calculated beforehand in the DFT code, with the same PAW files. A threshold shift is the vacuum step of a blank, which is the same stack with a layer of HfO₂, less this stack's.", "check_against_measurements": "This method missed its check: for six elements, differences between mean shifts were 0.32 V off, where 0.25 was allowed and predicting no change gives 0.44. That supports a large change's direction, and not its size. The other quantities are unchecked. No measured shift was compared for Ba.", "limits": "There is no silicon channel, gate metal or fixed charge, and the layer was put at the interface by hand. The potentials have no explicit long-range electrostatics. PET-MAD's energies favour large dipoles more than r²SCAN's do, so it probably exaggerates differences between layers. The slab's free faces can set its gap. The melt's height is fixed by an assumed volume for each oxide, which the added thickness mostly repeats.", "note": "This is one small glass. Its step scatters from glass to glass by 0.6 to 1.2 V, depending on the layer, so only the mean of many is a prediction. A state's shares are as the DFT code divides it among the atoms, and another division would give other shares.", "zero_of_the_shifts": "The blank only adds HfO₂ to HfO₂, which should shift nothing, yet its vacuum step lies 0.26 ± 0.05 V from that of the stack with no layer, for an unknown cause. So the zero of these shifts is unsure by about that much, and those from the blank were mostly more negative than the measured ones.", "threshold_shift_of_all_cells_V": {"mean": -0.983, "standard_error": 0.074, "cells": 128, "mean_from_the_stack_with_no_layer": -0.718}, "r2SCAN": {"vacuum_step_hafnia_less_silica_eV": -0.43, "slab_gap_eV": 4.128, "highest_filled_state_shares": {"Si": 0.0, "O": 0.94, "Hf": 0.04, "Mg": 0.01, "Ba": 0.0}, "lowest_empty_state_shares": {"Si": 0.04, "O": 0.47, "Hf": 0.45, "Mg": 0.01, "Ba": 0.03}, "threshold_shift_V": -1.545, "largest_force_left_eV_per_angstrom": 0.068, "dopants": {"Ba": {"effective_coordination_number": 4.84, "oxygen_bond_angstrom": 2.714, "share_of_its_oxygens_on_Si": 0.56, "share_of_its_oxygens_on_Hf": 0.5}, "Mg": {"effective_coordination_number": 4.35, "oxygen_bond_angstrom": 1.991, "share_of_its_oxygens_on_Si": 0.31, "share_of_its_oxygens_on_Hf": 0.81}}, "Si_O_Si_bridges": 42, "oxygens_on_one_Si": 13, "O_O_bonds": 0}, "structure_from_the_learned_potentials": {"cell_angstrom": [10.5, 10.5, 29.0], "elements": "Si Si O O O Si O Si Si O O Si O O Si O O O O O O Si O O Si Si Si Si O O O Si O O O O Si O Si O O O O O Si O O O Si O O Si O Si O O Si O O O Si O Si O O O O O Si O Si O O O O Hf O Hf O Hf O O Hf O Hf Hf O O Hf O O O Hf O Hf O Hf O O O Hf O Hf O Hf Hf O Hf O O O O O O O O O O O O Hf O O O O Hf Hf O O Hf O O O Hf Hf Hf O Hf O O Hf O O O O Mg Ba Ba O Mg O Mg O O Mg Ba O O Ba O", "tags": "0110110001000111101101101011110110011101111111001001001110100000110001002121111122221222211212122111112211122121112121212212121212222122211122111111111111111111", "positions_angstrom": [[5.265, 9.789, 6.318], [7.54, 5.796, 9.357], [1.366, 4.279, 13.597], [4.364, 3.748, 6.723], [8.581, 5.261, 10.494], [1.383, 5.52, 12.596], [2.082, 4.79, 7.374], [4.171, 7.804, 8.331], [0.012, 1.104, 7.045], [6.387, 2.683, 10.98], [4.382, 6.175, 8.051], [0.307, 8.926, 6.053], [2.952, 1.602, 7.528], [2.152, 1.789, 13.651], [6.345, 2.569, 12.804], [10.149, 2.365, 13.861], [9.453, 5.111, 14.435], [5.263, 8.869, 7.696], [0.72, 5.352, 11.127], [3.644, 10.177, 12.971], [6.665, 4.502, 8.844], [5.262, 9.974, 12.798], [1.8, 2.945, 9.242], [0.81, 10.486, 6.157], [3.112, 0.363, 17.014], [8.231, 9.89, 6.29], [5.426, 7.58, 10.903], [9.469, 6.634, 13.911], [1.846, 9.909, 17.199], [5.685, 9.108, 11.422], [0.596, 0.721, 8.543], [9.469, 2.142, 12.336], [1.472, 3.033, 15.941], [3.448, 6.298, 5.682], [4.139, 8.991, 5.392], [9.604, 7.391, 15.388], [2.645, 0.314, 14.103], [10.055, 3.077, 11.144], [2.056, 1.378, 8.861], [5.972, 0.916, 12.599], [9.312, 8.494, 9.806], [5.285, 6.515, 12.142], [6.597, 6.997, 9.971], [5.89, 9.09, 13.953], [10.033, 4.527, 10.426], [6.584, 2.486, 14.507], [1.498, 8.148, 5.262], [10.365, 4.466, 8.85], [1.164, 2.887, 14.367], [6.758, 9.815, 5.632], [2.825, 8.132, 7.473], [5.723, 3.517, 9.787], [8.307, 6.558, 8.143], [2.994, 7.885, 5.865], [4.107, 7.841, 9.949], [2.635, 0.445, 9.989], [4.465, 5.033, 12.023], [8.932, 0.849, 6.682], [5.768, 7.049, 19.525], [9.318, 9.075, 5.364], [3.603, 5.219, 6.943], [0.397, 2.699, 6.935], [4.455, 2.186, 7.33], [5.073, 0.924, 6.492], [4.589, 4.505, 10.465], [0.463, 6.803, 13.128], [5.297, 2.321, 8.729], [10.45, 8.149, 7.472], [1.056, 3.74, 8.043], [9.436, 0.629, 11.867], [9.045, 8.014, 8.301], [8.076, 9.159, 7.723], [2.126, 5.689, 23.678], [4.344, 10.136, 17.824], [9.121, 5.688, 23.674], [9.07, 8.596, 18.478], [9.588, 9.64, 16.851], [3.874, 5.82, 19.537], [3.777, 7.404, 18.024], [7.186, 0.549, 19.634], [9.115, 2.879, 23.734], [2.12, 0.438, 23.684], [0.372, 1.73, 23.312], [0.376, 0.476, 21.728], [0.695, 8.696, 15.907], [9.128, 9.568, 22.214], [9.126, 0.44, 23.686], [0.372, 3.203, 21.926], [3.874, 6.978, 23.31], [7.596, 4.61, 18.057], [2.183, 6.957, 19.986], [5.623, 8.128, 23.737], [7.401, 5.84, 19.62], [5.619, 0.438, 23.67], [1.806, 3.534, 17.945], [7.381, 0.471, 21.728], [2.124, 4.316, 22.207], [9.143, 4.441, 20.101], [2.143, 4.384, 19.916], [8.027, 1.694, 18.312], [8.801, 5.602, 16.478], [5.477, 9.745, 20.079], [9.119, 4.314, 22.208], [7.359, 5.725, 21.728], [0.39, 6.115, 19.656], [5.562, 8.401, 18.086], [6.044, 8.056, 16.236], [5.616, 4.318, 22.211], [2.126, 2.88, 23.735], [9.163, 10.03, 19.993], [2.124, 8.13, 23.736], [1.384, 9.842, 14.338], [9.117, 7.081, 20.027], [0.43, 2.244, 18.772], [7.378, 8.449, 21.925], [9.029, 3.515, 16.391], [5.619, 5.686, 23.689], [7.208, 9.644, 18.189], [3.861, 0.469, 21.723], [0.197, 4.914, 17.936], [5.624, 9.56, 22.207], [5.616, 2.878, 23.735], [0.399, 7.761, 18.238], [3.874, 8.445, 21.917], [5.198, 3.865, 12.892], [3.868, 1.729, 23.304], [4.043, 0.66, 19.682], [3.87, 3.193, 21.909], [5.569, 4.66, 20.092], [7.373, 6.978, 23.312], [0.376, 8.449, 21.915], [0.378, 5.726, 21.723], [7.366, 3.198, 21.916], [9.174, 3.246, 18.371], [0.376, 6.982, 23.306], [2.125, 9.566, 22.209], [3.878, 5.722, 21.726], [6.17, 7.014, 14.537], [3.069, 1.722, 17.968], [4.591, 5.992, 14.9], [7.369, 1.732, 23.306], [9.128, 8.128, 23.738], [2.191, 10.047, 19.975], [3.445, 4.792, 17.692], [7.145, 5.484, 15.476], [2.199, 8.464, 18.696], [5.604, 3.667, 16.595], [7.498, 10.445, 15.626], [7.983, 7.028, 17.8], [0.452, 0.551, 19.764], [3.53, 0.585, 15.474], [3.4, 6.352, 16.347], [5.601, 1.799, 19.553], [8.031, 2.848, 12.677], [8.391, 3.479, 14.551], [7.609, 0.087, 10.152], [2.978, 5.634, 12.292], [8.06, 7.131, 13.333], [0.96, 9.424, 11.044], [1.863, 7.246, 15.858]]}, "structure_after_r2SCAN": {"cell_angstrom": [10.5, 10.5, 29.0], "elements": "Si Si O O O Si O Si Si O O Si O O Si O O O O O O Si O O Si Si Si Si O O O Si O O O O Si O Si O O O O O Si O O O Si O O Si O Si O O Si O O O Si O Si O O O O O Si O Si O O O O Hf O Hf O Hf O O Hf O Hf Hf O O Hf O O O Hf O Hf O Hf O O O Hf O Hf O Hf Hf O Hf O O O O O O O O O O O O Hf O O O O Hf Hf O O Hf O O O Hf Hf Hf O Hf O O Hf O O O O Mg Ba Ba O Mg O Mg O O Mg Ba O O Ba O", "tags": "0110110001000111101101101011110110011101111111001001001110100000110001002121111122221222211212122111112211122121112121212212121212222122211122111111111111111111", "positions_angstrom": [[5.265, 9.789, 6.318], [7.544, 5.794, 9.352], [1.412, 4.268, 13.535], [4.364, 3.748, 6.723], [8.583, 5.262, 10.492], [1.418, 5.53, 12.562], [2.082, 4.79, 7.374], [4.171, 7.804, 8.331], [0.012, 1.104, 7.045], [6.418, 2.687, 10.952], [4.382, 6.175, 8.051], [0.307, 8.926, 6.053], [2.952, 1.602, 7.528], [2.18, 1.766, 13.566], [6.365, 2.558, 12.765], [10.189, 2.359, 13.802], [9.499, 5.11, 14.327], [5.263, 8.869, 7.696], [0.736, 5.351, 11.103], [3.679, 10.149, 12.91], [6.665, 4.502, 8.844], [5.296, 9.968, 12.76], [1.801, 2.943, 9.237], [0.81, 10.486, 6.157], [3.192, 0.334, 16.933], [8.231, 9.89, 6.29], [5.439, 7.577, 10.879], [9.508, 6.643, 13.834], [1.956, 9.839, 17.104], [5.712, 9.1, 11.387], [0.596, 0.721, 8.543], [9.493, 2.134, 12.296], [1.524, 3.006, 15.865], [3.448, 6.298, 5.682], [4.139, 8.991, 5.392], [9.638, 7.379, 15.32], [2.68, 0.298, 14.031], [10.068, 3.073, 11.108], [2.056, 1.378, 8.861], [5.993, 0.911, 12.54], [9.312, 8.495, 9.802], [5.322, 6.505, 12.109], [6.598, 7.003, 9.933], [5.94, 9.094, 13.91], [10.039, 4.534, 10.421], [6.609, 2.466, 14.459], [1.498, 8.148, 5.262], [10.365, 4.466, 8.85], [1.207, 2.871, 14.296], [6.758, 9.815, 5.632], [2.825, 8.132, 7.473], [5.723, 3.518, 9.778], [8.307, 6.558, 8.143], [2.994, 7.885, 5.865], [4.106, 7.836, 9.947], [2.639, 0.442, 9.98], [4.486, 5.031, 12.01], [8.932, 0.849, 6.682], [5.845, 7.018, 19.428], [9.318, 9.075, 5.364], [3.603, 5.219, 6.943], [0.397, 2.699, 6.935], [4.455, 2.186, 7.33], [5.073, 0.924, 6.492], [4.589, 4.499, 10.452], [0.507, 6.827, 13.073], [5.297, 2.321, 8.729], [10.45, 8.149, 7.472], [1.056, 3.74, 8.043], [9.456, 0.62, 11.828], [9.045, 8.014, 8.301], [8.076, 9.159, 7.723], [2.203, 5.66, 23.589], [4.454, 10.138, 17.715], [9.198, 5.659, 23.586], [9.145, 8.567, 18.396], [9.669, 9.622, 16.779], [3.952, 5.793, 19.449], [3.845, 7.388, 17.929], [7.261, 0.516, 19.55], [9.191, 2.85, 23.645], [2.197, 0.409, 23.595], [0.449, 1.701, 23.223], [0.453, 0.447, 21.639], [0.769, 8.64, 15.845], [9.205, 9.538, 22.126], [9.203, 0.41, 23.597], [0.448, 3.174, 21.837], [3.95, 6.949, 23.221], [7.672, 4.578, 17.965], [2.256, 6.92, 19.902], [5.7, 8.099, 23.648], [7.48, 5.808, 19.534], [5.696, 0.409, 23.582], [1.876, 3.509, 17.868], [7.458, 0.442, 21.639], [2.201, 4.287, 22.118], [9.211, 4.402, 20.006], [2.216, 4.348, 19.827], [8.101, 1.654, 18.219], [8.872, 5.584, 16.401], [5.547, 9.718, 19.981], [9.196, 4.284, 22.119], [7.436, 5.696, 21.639], [0.462, 6.085, 19.569], [5.625, 8.38, 18.007], [6.155, 8.032, 16.172], [5.693, 4.289, 22.122], [2.203, 2.851, 23.646], [9.238, 10.007, 19.904], [2.2, 8.101, 23.647], [1.431, 9.809, 14.267], [9.2, 7.06, 19.951], [0.497, 2.221, 18.691], [7.455, 8.42, 21.836], [9.088, 3.488, 16.295], [5.696, 5.657, 23.6], [7.29, 9.608, 18.113], [3.938, 0.44, 21.634], [0.262, 4.879, 17.846], [5.701, 9.531, 22.118], [5.693, 2.849, 23.646], [0.478, 7.729, 18.134], [3.951, 8.416, 21.828], [5.225, 3.856, 12.862], [3.945, 1.7, 23.215], [4.122, 0.644, 19.601], [3.947, 3.164, 21.82], [5.644, 4.634, 19.99], [7.45, 6.949, 23.223], [0.453, 8.42, 21.826], [0.455, 5.697, 21.634], [7.443, 3.169, 21.827], [9.241, 3.21, 18.268], [0.453, 6.953, 23.217], [2.202, 9.537, 22.12], [3.954, 5.693, 21.637], [6.234, 7.008, 14.478], [3.125, 1.69, 17.884], [4.652, 5.995, 14.817], [7.446, 1.703, 23.217], [9.205, 8.099, 23.649], [2.274, 10.02, 19.884], [3.515, 4.768, 17.605], [7.208, 5.457, 15.394], [2.267, 8.431, 18.628], [5.666, 3.642, 16.549], [7.59, 10.463, 15.59], [8.067, 6.992, 17.729], [0.528, 0.526, 19.676], [3.573, 0.579, 15.388], [3.444, 6.325, 16.259], [5.684, 1.769, 19.471], [8.054, 2.826, 12.634], [8.401, 3.501, 14.484], [7.602, 0.09, 10.142], [3.009, 5.66, 12.256], [8.111, 7.156, 13.245], [0.942, 9.41, 11.076], [1.883, 7.152, 15.737]]}, "run_times": ["melt and quench of 2 cells with the learned potential PET-MAD, 64 runs (160 atoms): 2,010 to 4,848 s each on 4 vCPUs (AMD EPYC, Intel Xeon).", "r²SCAN relaxation, 128 runs (160 atoms): 110 to 1,041 s each on 16 vCPUs (AMD EPYC, Intel Xeon).", "HSE06 single point, 4 runs (160 atoms): 398 to 559 s each on 16 vCPUs (AMD EPYC)."]}